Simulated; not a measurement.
{"formula": "C13H15BrO3", "space_group": "P2_1", "property": "band gap", "method": {"name": "HSE06, without phonons or spin–orbit coupling, but for the values that name the coupling", "program": "dft", "known_error": "In our tests on crystals of molecules or rare-gas atoms, HSE06's gap was 2 to 4.6 eV narrower than our G₀W₀'s and 3.8 narrower than one measured band gap, though 0.3 above one edge of absorption."}, "notes": ["HSE06's band edges were sought on its k-mesh, at points where the ground state's bands lie at or near their edges, and where its own levels pointed to a narrower gap. So a place that symmetry doesn't fix is usually taken from those bands, and is only rough.", "Coordinates of k are in the reciprocal axes of the conventional cell."], "caution": "The crystal's structure or ground state is in some doubt; see the notes after the results.", "structure": {"cell": {"a": 11.331, "b": 4.719, "c": 12.423, "beta": 111.35}, "sites": [["C", "2a", 0.0803, -0.0796, 0.2312], ["C", "2a", 0.1967, 0.064, 0.2278], ["C", "2a", 0.226, 0, 0.1221], ["C", "2a", 0.2023, 0.1912, 0.7634], ["C", "2a", 0.2257, 0.1135, 0.6644], ["C", "2a", 0.2554, 0.3137, 0.4209], ["C", "2a", 0.2713, 0.2357, 0.3103], ["C", "2a", 0.2817, 0.3925, 0.8323], ["C", "2a", 0.3241, 0.225, 0.6357], ["C", "2a", 0.3432, 0.1441, 0.5253], ["C", "2a", 0.3811, 0.5062, 0.8066], ["C", "2a", 0.3794, 0.7094, 0.9692], ["C", "2a", 0.4052, 0.4259, 0.7103], ["H", "2a", 0.0027, 0.4827, 0.8439], ["H", "2a", 0.09, 0.6901, 0.2253], ["H", "2a", 0.0606, -0.0346, 0.309], ["H", "2a", 0.1468, 0.0599, 0.0434], ["H", "2a", 0.1258, 0.0976, 0.7837], ["H", "2a", 0.158, 0.285, 0.4162], ["H", "2a", 0.24, 0.7716, 0.1159], ["H", "2a", 0.3104, 0.112, 0.1226], ["H", "2a", 0.2775, 0.5386, 0.4391], ["H", "2a", 0.3201, 0.9192, 0.5089], ["H", "2a", 0.3529, 0.33, 0.2975], ["H", "2a", 0.3368, 0.9195, 0.9608], ["H", "2a", 0.4427, 0.6649, 0.0575], ["H", "2a", 0.4848, 0.5102, 0.6917], ["H", "2a", 0.4871, 0.3635, 0.5123], ["O", "2a", 0.2813, 0.4988, 0.9342], ["O", "2a", 0.4486, 0.6886, 0.8927], ["O", "2a", 0.4724, 0.172, 0.5369], ["Br", "2a", 0.1122, 0.8389, 0.5686]], "relaxed_in": "r²SCAN+rVV10", "starting_structure": "a measured one from the Crystallography Open Database"}, "values": {"band_gap_eV": 4.35, "gap_type": "indirect", "valence_top_at": "near k = (0, 0.43, 0.44)", "conduction_bottom_at": "zone-boundary point k = (0.5, 0, 0)", "least_direct_gap_eV": 4.43, "least_direct_gap_at": "zone-boundary point k = (0.5, 0, 0)", "band_gap_with_spin_orbit_eV": 4.35}, "ground_state": {"method": "r²SCAN+rVV10", "program": "dft", "energy_above_hull_meV_per_atom": 226, "band_gap_eV": 3.52, "magnetic_order": "none"}, "notes_on_the_results": {"notes": ["Spin–orbit coupling doesn't change the gap in r²SCAN on this structure, and so is taken not to change HSE06's.", "The remaining notes are on the crystal's structure and ground state.", "The crystal's relaxation moved far from the starting structure.", "Its volume ends 7% smaller than in the measured structure from which it began. The calculation leaves out thermal and zero-point expansion."]}, "run_times": {"this_property": ["HSE06 single point with band energies (64 atoms, 12 k-points, bands at 9 k-points): 45 s on 16 vCPUs (AMD EPYC).", "r²SCAN single point, 2 runs (64 atoms): 11 s (16 k-points) and 23 s (72 k-points) on 16 vCPUs (Intel Xeon).", "r²SCAN single point with band energies, 3 runs (64 atoms, 16 k-points): from 17 s (bands at 20 k-points) to 52 s (bands at 62 k-points) on 16 vCPUs, summing to 99 s.", "r²SCAN+SOC single point with band energies (64 atoms, 16 k-points, with a search for the band edges over many further k-points): 95 s on 16 vCPUs (AMD EPYC).", "Together these used 73 vCPU-minutes.", "Of these, the runs added for a study of the band edges with spin–orbit coupling (methods run: r²SCAN, r²SCAN+SOC) used 61 vCPU-minutes.", "A calculation may also rest on runs that weren't added for it."]}}